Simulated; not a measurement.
{"formula": "Sn3GeSe4", "space_group": "Pm", "property": "Pockels effect", "method": {"name": "r²SCAN perturbation theory for χ⁽²⁾, the Raman tensors and the Born charges, and r²SCAN+rVV10 finite displacements for the vibrations at Γ, in a clamped cell at 0 K and at low optical frequency", "program": "The DFT code, with our own scripts for combining those by Veithen, Gonze and Ghosez's formula", "known_error": "In our tests on three crystals whose gaps in r²SCAN are under 1.5 eV, CdSe's r was 0.9 times the measured one, GaAs's 1.4 times, and CuCl's had the wrong sign."}, "notes": ["r is in Voigt's notation, with x, y and z along a, b and c. Symmetry gives the entries that aren't listed, and all change sign in the inverted crystal.", "Each largest value is over all polarisations of the light and directions of the field. The field's sense, which isn't given, is the one that makes r positive, and its parts' signs follow that.", "A field E changes the refractive index n by −n³rE/2.", "The electrons' and the ions' parts are given for the six largest entries only.", "Where a cation has a lone pair, as Pb, Bi and Sn can, r²SCAN can greatly overstate the polar distortion, as it did in PbTiO₃ and Sn₂P₂S₆.", "The values leave out spin–orbit coupling."], "caution": "The crystal's structure or ground state is in some doubt; see the notes after the results.", "values": {"largest_r_pm_per_V": 3.68, "largest_n3r_pm_per_V": 203, "largest_n3r_over_the_permittivity_along_the_field_pm_per_V": 7.25, "of_the_largest_r": {"light_polarised": "at θ = 9° from z and φ = 0° from x", "field": "at θ = 16° from z and φ = 0° from x", "electrons_part_pm_per_V": -0.1, "ions_part_pm_per_V": 3.78, "clamped_permittivity_along_the_field": 28.1, "vibrations_that_give_most": [{"frequency_cm-1": 137, "part_pm_per_V": 3.85, "kinetic_energy": "67% on Se and 31% on Sn"}, {"frequency_cm-1": 170, "part_pm_per_V": -2.12, "kinetic_energy": "62% on Se, 21% on Sn and 17% on Ge"}, {"frequency_cm-1": 36, "part_pm_per_V": 1.84, "kinetic_energy": "57% on Sn and 34% on Se"}]}, "r_pm_per_V": {"r33": -3.48, "r11": 1.72, "r62": -1.25, "r31": -0.85, "r51": -0.77, "r23": -0.64, "r42": -0.62, "r53": -0.42, "r13": -0.35, "r21": -0.25}, "electrons_parts_pm_per_V": {"r33": 0.32, "r11": -0.73, "r62": -1.78, "r31": -0.28, "r51": -0.18, "r23": -0.42}, "ions_parts_pm_per_V": {"r33": -3.8, "r11": 2.45, "r62": 0.53, "r31": -0.56, "r51": -0.58, "r23": -0.22}, "refractive_indices_for_light_polarised": {"at θ = 65° from z and φ = 180° from x": 3.707, "at θ = 25° from z and φ = 0° from x": 3.817, "along b": 3.975}}, "structure": {"cell": {"a": 4.579, "b": 4.039, "c": 11.367, "beta": 90.19}, "sites": [["Sn", "1a", 0, 0, 0], ["Sn", "1a", 0.2706, 0, 0.4906], ["Sn", "1b", 0.4959, 0.5, 0.7297], ["Ge", "1b", 0.7556, 0.5, 0.2351], ["Se", "1a", 0.3972, 0, 0.2528], ["Se", "1a", 0.8991, 0, 0.7574], ["Se", "1b", 0.4025, 0.5, 0.9668], ["Se", "1b", 0.8691, 0.5, 0.4547]], "relaxed_in": "r²SCAN+rVV10", "starting_structure": "a calculated one from the Open Quantum Materials Database"}, "ground_state": {"method": "r²SCAN+rVV10", "program": "dft", "energy_above_hull_meV_per_atom": 14, "magnetic_order": "none"}, "notes_on_the_results": {"notes": ["The electrons' response keeps r²SCAN's own gap, which is about 0.8 eV on its k-mesh, though a mesh can miss the band edges. The cell is clamped, as above its acoustic resonances, so the part that a piezoelectric strain adds is left out.", "The product n³r is largest for about the same light and field as r.", "The ratio of n³r to the clamped permittivity along the field is largest for about the same light and field as r.", "The remaining notes are on the crystal's structure and ground state.", "At its size, the gap in r²SCAN+rVV10 is typically 20 to 40% too narrow, by our tests, and can be under half the real one."]}, "run_times": {"this_property": ["r²SCAN DFPT Raman tensors and χ⁽²⁾ with their ground state (8 atoms, 60 k-points, 1,344-point k-mesh for the density and further k-points of its own for the field's response): 61 min on 16 vCPUs (Intel Xeon).", "r²SCAN+rVV10 finite-difference Γ-point phonons with their ground state (8 atoms, 100 k-points): 87 s on 16 vCPUs (AMD EPYC).", "r²SCAN DFPT permittivity and Born charges with their ground state (8 atoms, 100 k-points, 840-point k-mesh for the density and further k-points of its own for the field's response): 3.2 min on 16 vCPUs (AMD EPYC).", "Together these used 18 vCPU-hours."]}}